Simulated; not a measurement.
{"formula": "MnZrTaO6", "space_group": "P4_2nm", "property": "effective masses", "method": {"name": "r²SCAN+U without spin–orbit coupling or phonons, as the bare bands' conductivity masses, averaged over each edge's carriers at 300 K", "program": "The DFT code and BoltzTraP2 26.3.1"}, "notes": ["A carrier's mass is the harmonic mean over directions.", "The distance to the next band is the least at one k-point, among the states within 0.1 eV of the edge.", "The masses are averaged over magnetic domains.", "Spin–orbit coupling on its heavy atoms can change the masses markedly.", "The moments are held in their order, which a real crystal may have lost at 300 K. Another order, even of nearly the same energy, can halve or double a heavy mass.", "These masses can depend strongly on the U, and with the same U two codes differed by a quarter in one of our tests. Real carriers in such a crystal may hop as small polarons, which are left out.", "The remaining notes are on the crystal's structure and ground state.", "In our tests on oxides, the gap in r²SCAN with a U missed measured ones by 0.5 eV on average, and was about as often too wide as too narrow.", "r²SCAN+U can choose the wrong magnetic order, or give one to a crystal that really has none."], "caution": "Some of these results are doubtful; see the notes after them.", "values": {"electron_mass_mₑ": 33, "electron_masses_by_direction_mₑ": {"in the ab plane": 32, "along c": 34}, "electron_density_of_states_mass_mₑ": 16, "effective_density_of_conduction_states_at_300_K_per_cm3": 1.5e+21, "distance_to_the_next_conduction_band_of_its_spin_eV": 0.0, "hole_mass_mₑ": 4.9, "hole_masses_by_direction_mₑ": {"in the ab plane": 3.8, "along c": 10}, "hole_density_of_states_mass_mₑ": 10, "effective_density_of_valence_states_at_300_K_per_cm3": 8e+20, "distance_to_the_next_valence_band_of_its_spin_eV": 0.0}, "structure": {"cell": {"a": 4.794, "c": 9.219}, "sites": [["Mn", "2a", 0, 0, 0], ["Zr", "2a", 0, 0, 0.3329], ["Ta", "2a", 0, 0, 0.6657], ["O", "4c", 0.1867, 0.1867, 0.8375], ["O", "4c", 0.19, 0.19, 0.5112], ["O", "4c", 0.1999, 0.1999, 0.1616]], "relaxed_in": "r²SCAN+U (U = 1.7 eV on Mn)", "starting_structure": "a calculated one from the Alexandria database"}, "ground_state": {"method": "r²SCAN+U", "program": "dft", "energy_above_hull_meV_per_atom": 46, "magnetic_order": "antiferromagnetic"}, "notes_on_the_results": {"notes": ["The gap of these bands, 1.32 eV, is well under HSE06's, 2.82, but HSE06 can overstate the gaps of such compounds, so either may be the nearer.", "The magnetic cell is twice as large as the crystal's primitive cell. That folds the bands, so the next band can be the same one, brought from another wavevector."], "on_the_method": {"known_error": "We have no test on magnets or on bands as narrow as its electrons' and holes', whose masses depend strongly on the functional and the U, and whose real carriers often hop as small polarons."}}, "run_times": {"this_property": ["r²SCAN+U single point with band energies, 7 runs (36 atoms, 96 k-points, spin-polarised): from 64 s (bands at 5 k-points) to 5.6 min (bands at 320 k-points) on 16 vCPUs (AMD EPYC), summing to 26 min.", "BoltzTraP2, band interpolation and Boltzmann transport (36 atoms, 8 bands, 556 irreducible k-points): 27 s on 4 vCPUs (AMD EPYC).", "Together these used 7.0 vCPU-hours."]}}